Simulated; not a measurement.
{"material": "amorphous Sc₂Zr₂O₇ on monolayer WSe₂", "family": "amorphous insulators on monolayer channels", "design": {"channel": "WSe2", "host": "Sc", "guest": "Zr", "share": 0.5, "nitrogen": 0}, "what": "one periodic stack of amorphous Sc₂Zr₂O₇ and monolayer WSe₂, with two interfaces", "formula": "Sc22W12Zr22H8O81Se24", "method": "A stack is periodic, with one perfect trigonal prismatic sheet of 12 formula units between the two faces of a film of the insulator. The film was melted and quenched alone by the learned potential PET-MAD, with every mass set to 25 u, and four hydrogens on each face, which extra anions balance (two H₂O in an oxide). Restraints kept it within 21 Å, the anions apart, and each hydrogen on an anion near its face. That potential, with D3's dispersion, laid the sheet on the film and set the stack's height. Then r²SCAN+rVV10 relaxed its atoms for up to about eight steps at Γ, and r²SCAN at one other k-point lined up the sheet and the film's middle by the potentials at their atoms. The insulator's edges are medians over 6 cells of the glass alone, which PET-MAD quenched and r²SCAN relaxed. They are from PBE0 with 1/ε∞ of exact exchange, in one snapshot of PET-MAD's zero-point and 300 K vibrations. The sheet is cut from the 2H crystal, as r²SCAN+rVV10 relaxes that. Its edges are the free sheet's in HSE06, each moved as spin–orbit coupling moves r²SCAN's. The code is our DFT code, but for the crystal, the spin–orbit shifts and the glass's ε∞, which are VASP's.", "check_against_measurements": {"summary": "This method failed its check, against 20 barriers for holes by photoemission on MoS₂ and WS₂ of one or more layers. A change of insulator was 1.31 eV off (root mean square), where 0.5 was allowed and predicting no change gives 1.28. The values were 1.0 eV off, and the worst, one each of TiO₂ and ZnO, 2.5 eV. Three changes of channel on silica were 0.95 eV off, against 0.57. Six conduction edges by internal photoemission were from 0.4 eV too low to 1.4 eV too high. These figures are from before hydrogen was tethered to the anions in the melt. The channel's gap, which the barrier for electrons subtracts, is unchecked, as are the density, the permittivity and the bonds.", "properties": {}}, "caveats": ["The barriers rest on the dipoles of the film's faces, which the potential and the assumed amount of hydrogen set, and the standard errors leave that out. The potential feels no long-range field, and nothing keeps a film unpolarised. So a stack's barriers are for the film's middle, between faces whose own can differ by 2 eV. An insulator that is grown on a sheet may meet it quite differently, and its screening of the sheet's gap isn't included.", "A stack has a gap if r²SCAN gives it over 0.3 eV at its one k-point. The others are averaged in, and the mean is unsound if they are the majority.", "By our own rule, a cell is partly crystallised if its cations' strongest Bragg peak is over half a perfect crystal's. Glassy ones have 0.15 to 0.4 of it, and some lie between.", "The hybrid's gaps of these glasses can miss those of real films by about 2 eV either way. Silica's is 9.9 eV against a measured 8.9 (Afanas'ev and Stesmans, 2000).", "The quick quench leaves defects in some films, such as molecules of water, or silicon with under four anions."], "this_stack": {"electron_barrier_ev": 1.897, "hole_barrier_ev": 2.137, "r2scan_gap_at_one_k_point_ev": 2.265}, "mean_of_all_stacks": {"electron_barrier_ev": 1.65, "hole_barrier_ev": 2.384, "percent_with_a_gap": 100.0}, "partly_crystallised": false, "strongest_bragg_peak_of_the_cations": 0.299, "closest_pair_across_without_hydrogen": {"atoms": "Se–O", "angstrom": 2.8}, "hydrogens_on_no_anion": 0, "oxygens_with_two_or_more_hydrogens": 0, "quench_ps": 14.7, "structure_from_learned_potential": {"lattice_angstrom": [[11.424, 0.0, 0.0], [-5.712, 9.894, 0.0], [0.0, 0.0, 22.994]], "sites_fractional": [["W", 0.1449, 0.6612, 0.0736], ["Se", 0.8118, 0.3311, 0.0001], ["Se", 0.812, 0.328, 0.1454], ["W", 0.3126, 0.9951, 0.0748], ["Se", 0.9792, 0.6627, 0.0017], ["Se", 0.9796, 0.6608, 0.1471], ["W", 0.1463, 0.1626, 0.0745], ["Se", 0.8126, 0.8265, 0.0032], ["Se", 0.8129, 0.8308, 0.1472], ["W", 0.3118, 0.4949, 0.0738], ["Se", 0.9816, 0.1635, 0.0014], ["Se", 0.9791, 0.1637, 0.1457], ["W", 0.4806, 0.8303, 0.0732], ["Se", 0.1468, 0.4962, 0.0005], ["Se", 0.1425, 0.4922, 0.1445], ["W", 0.4793, 0.3286, 0.0744], ["Se", 0.1445, 0.9933, 0.0036], ["Se", 0.1465, 0.9962, 0.1473], ["W", 0.646, 0.6625, 0.0753], ["Se", 0.3132, 0.3284, 0.0018], ["Se", 0.3129, 0.3294, 0.1466], ["W", 0.8146, 0.9969, 0.0731], ["Se", 0.4801, 0.6621, 0.0019], ["Se", 0.4781, 0.6635, 0.1463], ["W", 0.6464, 0.1631, 0.0723], ["Se", 0.3126, 0.8291, 0.0016], ["Se", 0.3128, 0.8279, 0.1456], ["W", 0.8128, 0.4962, 0.0741], ["Se", 0.4766, 0.1604, 0.0019], ["Se", 0.4809, 0.1623, 0.1463], ["W", 0.979, 0.8276, 0.0755], ["Se", 0.6459, 0.4972, 0.0031], ["Se", 0.6458, 0.4951, 0.1469], ["W", 0.978, 0.3287, 0.0723], ["Se", 0.6476, 0.9959, 0.0003], ["Se", 0.6493, 0.9988, 0.1437], ["Zr", 0.0171, 0.4629, 0.4668], ["O", 0.9106, 0.4226, 0.7655], ["O", 0.2649, 0.0194, 0.3374], ["O", 0.2268, 0.208, 0.4289], ["O", 0.6012, 0.9528, 0.6312], ["O", 0.779, 0.1397, 0.3557], ["O", 0.6249, 0.9237, 0.8282], ["Sc", 0.4467, 0.9878, 0.4829], ["Sc", 0.2624, 0.2146, 0.6035], ["O", 0.0151, 0.8065, 0.8505], ["Sc", 0.3494, 0.5125, 0.5473], ["Sc", 0.3664, 0.4562, 0.736], ["Sc", 0.5816, 0.9876, 0.344], ["O", 0.919, 0.8464, 0.4936], ["O", 0.815, 0.2619, 0.4554], ["O", 0.7406, 0.1373, 0.7583], ["O", 0.3688, 0.5787, 0.6691], ["O", 0.7732, 0.4601, 0.6553], ["O", 0.3806, 0.5392, 0.4632], ["Sc", 0.3946, 0.1653, 0.8457], ["Zr", 0.8047, 0.0649, 0.6139], ["O", 0.0848, 0.5686, 0.634], ["O", 0.9205, 0.4247, 0.3291], ["O", 0.2568, 0.6106, 0.2543], ["Zr", 0.8146, 0.0723, 0.827], ["O", 0.5621, 0.3243, 0.8889], ["O", 0.215, 0.4839, 0.7652], ["O", 0.9388, 0.0175, 0.6498], ["Zr", 0.7217, 0.315, 0.84], ["O", 0.8216, 0.7106, 0.34], ["Zr", 0.773, 0.2929, 0.7011], ["O", 0.6849, 0.7771, 0.685], ["Sc", 0.0365, 0.3796, 0.5953], ["O", 0.8593, 0.2554, 0.863], ["O", 0.1467, 0.7329, 0.7515], ["O", 0.0617, 0.5507, 0.8554], ["O", 0.5546, 0.1344, 0.6972], ["O", 0.3356, 0.5828, 0.3584], ["Zr", 0.2262, 0.8551, 0.3848], ["Zr", 0.7303, 0.2957, 0.3768], ["O", 0.3046, 0.8156, 0.6535], ["O", 0.835, 0.9168, 0.7749], ["O", 0.5441, 0.5908, 0.7831], ["Zr", 0.6181, 0.5699, 0.3553], ["O", 0.5688, 0.6231, 0.5795], ["O", 0.1116, 0.5981, 0.3996], ["Zr", 0.757, 0.0584, 0.4783], ["Sc", 0.0407, 0.8798, 0.5608], ["Sc", 0.2648, 0.6616, 0.7137], ["O", 0.8557, 0.6741, 0.7428], ["O", 0.7457, 0.2075, 0.623], ["Zr", 0.7305, 0.7281, 0.5224], ["O", 0.0307, 0.7897, 0.4042], ["Sc", 0.2808, 0.3967, 0.4001], ["O", 0.0503, 0.8132, 0.6479], ["O", 0.3592, 0.9494, 0.559], ["O", 0.078, 0.3315, 0.4394], ["Zr", 0.4411, 0.6993, 0.287], ["O", 0.0667, 0.7222, 0.541], ["O", 0.9126, 0.1744, 0.5438], ["O", 0.1632, 0.5322, 0.53], ["O", 0.8522, 0.487, 0.4362], ["O", 0.554, 0.1256, 0.8442], ["O", 0.5269, 0.4273, 0.6918], ["O", 0.0775, 0.9807, 0.7347], ["O", 0.9062, 0.4297, 0.5484], ["O", 0.9137, 0.052, 0.4393], ["O", 0.3529, 0.0414, 0.7701], ["Sc", 0.0851, 0.1807, 0.4953], ["O", 0.3313, 0.0936, 0.6491], ["O", 0.2508, 0.2665, 0.6893], ["O", 0.1432, 0.0761, 0.5468], ["O", 0.0978, 0.702, 0.3064], ["O", 0.4586, 0.8075, 0.7407], ["O", 0.5357, 0.9068, 0.2586], ["O", 0.4095, 0.715, 0.56], ["Zr", 0.8872, 0.8323, 0.6907], ["O", 0.5678, 0.2712, 0.5824], ["Zr", 0.703, 0.3277, 0.5135], ["O", 0.128, 0.3384, 0.3282], ["O", 0.5468, 0.1456, 0.3478], ["Zr", 0.5177, 0.0737, 0.6124], ["Sc", 0.0442, 0.3931, 0.813], ["Zr", 0.9165, 0.6027, 0.3616], ["O", 0.5757, 0.9362, 0.437], ["Sc", 0.0549, 0.165, 0.7106], ["Sc", 0.4134, 0.7227, 0.429], ["Zr", 0.5944, 0.4617, 0.6075], ["O", 0.962, 0.2579, 0.6694], ["O", 0.8433, 0.7384, 0.6005], ["Sc", 0.6722, 0.5233, 0.7648], ["O", 0.9127, 0.0054, 0.8866], ["Sc", 0.529, 0.0051, 0.7733], ["O", 0.7074, 0.4557, 0.3434], ["Zr", 0.3808, 0.1787, 0.3886], ["O", 0.5411, 0.599, 0.2828], ["O", 0.1979, 0.0836, 0.8722], ["O", 0.3057, 0.7908, 0.4665], ["Zr", 0.1326, 0.5158, 0.3207], ["O", 0.1718, 0.3221, 0.5675], ["Sc", 0.5249, 0.7481, 0.6338], ["Zr", 0.9832, 0.6293, 0.8046], ["O", 0.3161, 0.019, 0.4425], ["Sc", 0.0236, 0.9811, 0.8178], ["Sc", 0.2094, 0.9033, 0.7017], ["Sc", 0.8962, 0.8567, 0.4049], ["Sc", 0.9708, 0.179, 0.3668], ["O", 0.6238, 0.8218, 0.3441], ["Sc", 0.6178, 0.7863, 0.7682], ["O", 0.7809, 0.5169, 0.8372], ["O", 0.4436, 0.3843, 0.3702], ["Zr", 0.9277, 0.5958, 0.604], ["O", 0.9657, 0.0073, 0.3368], ["O", 0.686, 0.6917, 0.4356], ["O", 0.5771, 0.2661, 0.4444], ["O", 0.7312, 0.9112, 0.5411], ["O", 0.414, 0.3726, 0.5687], ["Zr", 0.2471, 0.7367, 0.5698], ["Zr", 0.4311, 0.2194, 0.7185], ["O", 0.6244, 0.1059, 0.5279], ["O", 0.3843, 0.8243, 0.3543], ["O", 0.7338, 0.5229, 0.5399], ["O", 0.3889, 0.2945, 0.7901], ["O", 0.6422, 0.3283, 0.7606], ["O", 0.0204, 0.1829, 0.7951], ["H", 0.6997, 0.8349, 0.3206], ["H", 0.48, 0.9317, 0.2361], ["H", 0.1052, 0.7369, 0.2677], ["H", 0.021, 0.0003, 0.307], ["H", 0.5784, 0.4146, 0.8947], ["H", 0.1757, 0.1285, 0.902], ["H", 0.8631, 0.9301, 0.9127], ["H", 0.0643, 0.8265, 0.8866]]}, "structure_after_r2scan": {"lattice_angstrom": [[11.424, 0.0, 0.0], [-5.712, 9.894, 0.0], [0.0, 0.0, 22.994]], "sites_fractional": [["W", 0.1087, 0.6739, 0.0752], ["Se", 0.7771, 0.3434, 0.0003], ["Se", 0.7742, 0.3403, 0.1462], ["W", 0.2746, 0.0068, 0.076], ["Se", 0.943, 0.6756, 0.0025], ["Se", 0.9411, 0.6727, 0.1482], ["W", 0.1086, 0.1754, 0.0759], ["Se", 0.7746, 0.8386, 0.0033], ["Se", 0.7741, 0.8422, 0.1479], ["W", 0.2747, 0.5078, 0.0755], ["Se", 0.9444, 0.1758, 0.0016], ["Se", 0.9408, 0.175, 0.1475], ["W", 0.4433, 0.8429, 0.0741], ["Se", 0.1096, 0.5085, 0.002], ["Se", 0.1058, 0.5053, 0.1473], ["W", 0.4412, 0.3407, 0.0749], ["Se", 0.1072, 0.0068, 0.0046], ["Se", 0.1082, 0.008, 0.1488], ["W", 0.6085, 0.6736, 0.0752], ["Se", 0.2744, 0.3412, 0.0025], ["Se", 0.2761, 0.3421, 0.1485], ["W", 0.7769, 0.0092, 0.0735], ["Se", 0.4417, 0.674, 0.0024], ["Se", 0.4438, 0.6765, 0.1469], ["W", 0.6089, 0.1766, 0.0721], ["Se", 0.2745, 0.8413, 0.0023], ["Se", 0.2765, 0.8405, 0.148], ["W", 0.7754, 0.5078, 0.0742], ["Se", 0.4367, 0.1716, 0.0021], ["Se", 0.444, 0.175, 0.1472], ["W", 0.9411, 0.8401, 0.0763], ["Se", 0.6078, 0.5076, 0.0023], ["Se", 0.6089, 0.5068, 0.1476], ["W", 0.9416, 0.341, 0.0738], ["Se", 0.6096, 0.0083, 0.0], ["Se", 0.6123, 0.0141, 0.1438], ["Zr", 0.0298, 0.4638, 0.4707], ["O", 0.9203, 0.4133, 0.7695], ["O", 0.2836, 0.0205, 0.3348], ["O", 0.2384, 0.2068, 0.4288], ["O", 0.6129, 0.9585, 0.629], ["O", 0.8006, 0.1496, 0.3501], ["O", 0.6304, 0.9181, 0.822], ["Sc", 0.4778, 0.0092, 0.4773], ["Sc", 0.274, 0.2047, 0.6014], ["O", 0.0176, 0.7935, 0.852], ["Sc", 0.3523, 0.5088, 0.5584], ["Sc", 0.3715, 0.4479, 0.7304], ["Sc", 0.6039, 0.9939, 0.3409], ["O", 0.9033, 0.8218, 0.493], ["O", 0.8346, 0.2701, 0.4522], ["O", 0.7535, 0.1405, 0.7581], ["O", 0.3564, 0.5597, 0.6607], ["O", 0.7802, 0.4558, 0.6528], ["O", 0.3649, 0.5289, 0.4712], ["Sc", 0.4074, 0.1563, 0.8423], ["Zr", 0.8161, 0.0482, 0.6153], ["O", 0.0434, 0.5006, 0.6571], ["O", 0.9365, 0.4356, 0.3299], ["O", 0.2682, 0.6118, 0.2577], ["Zr", 0.824, 0.0639, 0.8227], ["O", 0.5737, 0.3093, 0.8882], ["O", 0.2169, 0.4691, 0.7614], ["O", 0.9541, 0.9891, 0.6415], ["Zr", 0.7326, 0.3013, 0.8374], ["O", 0.8303, 0.7206, 0.3593], ["Zr", 0.7947, 0.3019, 0.6993], ["O", 0.69, 0.7833, 0.6818], ["Sc", 0.0255, 0.3514, 0.5978], ["O", 0.8705, 0.2435, 0.863], ["O", 0.1481, 0.7205, 0.7494], ["O", 0.0766, 0.5445, 0.8552], ["O", 0.5761, 0.1421, 0.6928], ["O", 0.3626, 0.588, 0.3619], ["Zr", 0.2514, 0.8574, 0.3835], ["Zr", 0.7477, 0.3004, 0.3731], ["O", 0.2721, 0.7747, 0.6438], ["O", 0.8416, 0.9068, 0.7714], ["O", 0.5417, 0.5832, 0.7798], ["Zr", 0.6228, 0.5734, 0.3568], ["O", 0.5725, 0.6277, 0.583], ["O", 0.126, 0.6004, 0.4037], ["Zr", 0.7754, 0.0633, 0.4802], ["Sc", 0.0192, 0.8686, 0.5654], ["Sc", 0.2345, 0.6231, 0.7046], ["O", 0.852, 0.6553, 0.7446], ["O", 0.7789, 0.2124, 0.6227], ["Zr", 0.7091, 0.7077, 0.5161], ["O", 0.0597, 0.7987, 0.4079], ["Sc", 0.2927, 0.3994, 0.4042], ["O", 0.0457, 0.801, 0.6507], ["O", 0.393, 0.9643, 0.5553], ["O", 0.0909, 0.3333, 0.4429], ["Zr", 0.4559, 0.7047, 0.2879], ["O", 0.0738, 0.7255, 0.5473], ["O", 0.925, 0.1708, 0.5455], ["O", 0.1636, 0.5335, 0.5402], ["O", 0.8658, 0.4929, 0.439], ["O", 0.5627, 0.1146, 0.8393], ["O", 0.5394, 0.4275, 0.6916], ["O", 0.0838, 0.9646, 0.7368], ["O", 0.9103, 0.4352, 0.5495], ["O", 0.933, 0.0569, 0.4397], ["O", 0.3662, 0.0352, 0.7641], ["Sc", 0.1012, 0.1833, 0.4964], ["O", 0.346, 0.0862, 0.6459], ["O", 0.2645, 0.2517, 0.689], ["O", 0.1445, 0.0614, 0.5451], ["O", 0.1131, 0.7095, 0.3099], ["O", 0.4689, 0.8022, 0.7276], ["O", 0.5377, 0.9068, 0.2562], ["O", 0.4249, 0.7206, 0.558], ["Zr", 0.8824, 0.8137, 0.6935], ["O", 0.5931, 0.2859, 0.5805], ["Zr", 0.7168, 0.3447, 0.5079], ["O", 0.1444, 0.347, 0.3317], ["O", 0.567, 0.1515, 0.3428], ["Zr", 0.5485, 0.0943, 0.607], ["Sc", 0.0557, 0.3831, 0.8153], ["Zr", 0.9306, 0.6103, 0.3672], ["O", 0.601, 0.9507, 0.4341], ["Sc", 0.068, 0.1396, 0.7102], ["Sc", 0.4456, 0.7172, 0.4333], ["Zr", 0.6208, 0.4787, 0.6083], ["O", 0.9732, 0.2211, 0.6685], ["O", 0.8251, 0.6924, 0.6053], ["Sc", 0.6687, 0.5088, 0.7711], ["O", 0.9137, 0.9922, 0.8854], ["Sc", 0.5416, 0.0021, 0.7659], ["O", 0.7252, 0.4671, 0.3446], ["Zr", 0.3956, 0.1806, 0.3862], ["O", 0.5578, 0.604, 0.2824], ["O", 0.2102, 0.0731, 0.8701], ["O", 0.3328, 0.802, 0.4639], ["Zr", 0.1467, 0.5221, 0.3244], ["O", 0.1782, 0.3132, 0.5692], ["Sc", 0.5188, 0.7526, 0.638], ["Zr", 0.9892, 0.6175, 0.8066], ["O", 0.3327, 0.0225, 0.4401], ["Sc", 0.0322, 0.9707, 0.8198], ["Sc", 0.2161, 0.8924, 0.6998], ["Sc", 0.9458, 0.8843, 0.4075], ["Sc", 0.988, 0.1848, 0.3669], ["O", 0.6504, 0.8365, 0.3367], ["Sc", 0.618, 0.7786, 0.7649], ["O", 0.7895, 0.504, 0.8402], ["O", 0.4573, 0.3877, 0.373], ["Zr", 0.9574, 0.596, 0.6151], ["O", 0.0045, 0.0235, 0.3365], ["O", 0.6233, 0.682, 0.437], ["O", 0.5845, 0.2536, 0.4409], ["O", 0.7432, 0.9134, 0.5398], ["O", 0.4254, 0.3748, 0.5773], ["Zr", 0.2716, 0.7566, 0.5538], ["Zr", 0.4452, 0.2176, 0.7147], ["O", 0.6499, 0.1217, 0.5252], ["O", 0.4067, 0.825, 0.3534], ["O", 0.6979, 0.5153, 0.5212], ["O", 0.4087, 0.2917, 0.7888], ["O", 0.6562, 0.3259, 0.7588], ["O", 0.0304, 0.1672, 0.7941], ["H", 0.7293, 0.8462, 0.317], ["H", 0.4704, 0.9272, 0.2418], ["H", 0.1243, 0.7436, 0.2708], ["H", 0.0766, 0.0298, 0.3122], ["H", 0.5942, 0.4004, 0.8963], ["H", 0.1895, 0.1086, 0.9042], ["H", 0.8581, 0.9135, 0.9089], ["H", 0.058, 0.8066, 0.8901]]}, "definitions": "The barrier for holes is the channel's valence edge less the insulator's, and that for electrons is the insulator's conduction edge less the channel's. By our own rule, the glass's valence edge passes over one filled level for every 20 anions, which in oxides usually puts it 0.2 to 0.7 eV under the highest, and with nitrogen can put it further. Its conduction edge passes over up to as many empty levels that are spread over fewer than ten atoms.", "run_times": ["r²SCAN and HSE06 on the channel in our DFT code, 2 runs (3 to 12 atoms): 24 to 45 s each on 16 vCPUs (AMD EPYC, Intel Xeon).", "melt, quench and vibrations of the glass with PET-MAD, 6 runs (99 atoms): 992 to 1,340 s each on 4 vCPUs (Intel Xeon).", "r²SCAN relaxation of the glass in our DFT code, 6 runs (99 atoms): 78 to 622 s each on 16 vCPUs (AMD EPYC, Intel Xeon).", "levels of the glass in our DFT code, once with HSE06 and twice with dielectric-dependent PBE0, 6 runs (99 atoms): 232 to 508 s each on 16 vCPUs (AMD EPYC, Intel Xeon).", "melt and quench of the film with PET-MAD, 16 runs (133 atoms): 1,274 to 2,651 s each on 4 vCPUs (AMD EPYC, Intel Xeon).", "relaxation of the sheet on the film with PET-MAD and D3, 16 runs (169 atoms): 392 to 756 s each on 4 vCPUs (AMD EPYC, Intel Xeon).", "r²SCAN+rVV10 relaxation of the stack in our DFT code, 16 runs (169 atoms): 79 to 287 s each on 16 vCPUs (AMD EPYC, Intel Xeon)."]}